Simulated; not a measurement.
{"formula": "CdIn4P4Se", "space_group": "R3m", "property": "point defect", "of": {"defect": "Mg on In's site", "site": ["In", "3a", 0, 0, 0.5945]}, "method": {"name": "HSE06 supercell at one k-point, with the atoms held where r²SCAN+rVV10 left them after a search in PBEsol, and corrected for its size", "program": "VASP 6.6.1, with our DFT code for the band gap and the permittivities, and pydefect 0.10.1 for the correction"}, "notes": ["Only the nearest neighbours are listed, so longer bonds may be left out.", "A shallow level's depth isn't the hybrid's own, since the model takes its mass and permittivity from the study in r²SCAN."], "caution": "Some of these results are doubtful; see the notes after them.", "structure": {"cell": {"a": 4.178, "c": 51.618}, "sites": [["Cd", "3a", 0, 0, 0], ["In", "3a", 0, 0, 0.1957], ["In", "3a", 0, 0, 0.3977], ["In", "3a", 0, 0, 0.5945], ["In", "3a", 0, 0, 0.7967], ["P", "3a", 0, 0, 0.0484], ["P", "3a", 0, 0, 0.2455], ["P", "3a", 0, 0, 0.4475], ["P", "3a", 0, 0, 0.8464], ["Se", "3a", 0, 0, 0.645]], "relaxed_in": "r²SCAN+rVV10", "starting_structure": "a calculated one, made by putting other elements into a structure from the Materials Project or the Crystallography Open Database and relaxing it with the learned potential PET-OMat"}, "values": {"host_band_gap_eV": 1.25, "stable_charges": [0, -1], "transition_levels": [{"charges": "0/-1", "above_valence_band_eV": 0.06, "below_conduction_band_eV": 1.19, "kind": "shallow acceptor"}]}, "ground_state": {"method": "r²SCAN+rVV10", "program": "our DFT code", "energy_above_hull_meV_per_atom": 11, "magnetic_order": "none"}, "notes_on_the_results": {"notes": ["Charges from +1 to −1 were calculated, in a supercell of 70 atoms whose images lie 11.1 Å apart. There, at one mean-value k-point, away from Γ, VASP relaxed ten defect structures with PBEsol, and then, with r²SCAN+rVV10, the best at each charge that the defect held. A relaxation stops, often at its first step in the second functional, once it is predicted to gain under 4 meV more in the first or 8 meV in the second, and that gain is counted. One that runs out of steps may have up to 50 meV left. The size correction (after Kumagai and Oba) uses a static permittivity of 12.1 to 12.2 by axis. Of three sites it is on the one that is lowest at a charge of −1, by 0.28 and 0.45 eV in PBEsol. Its other charges were started only there, and on another site its levels may differ. Of the four sites that In has, only three were calculated.", "VASP then ran HSE06 on two of the defect's structures and on the perfect cell, with the atoms held. Those are the states that were stable in r²SCAN or might become so, and the hybrid hasn't tested any other charge. The valence-band top is the perfect cell's highest level, moved by r²SCAN's step from its k-point to the true top, and the gap of 1.2 eV is HSE06's by our DFT code.", "As the Fermi level rises through the gap, the defect's charge goes from 0 to −1. (0/−1) is shallow: no deeper state of its hole was found, and a hydrogen-like model with a calculated band mass of 0.61 free-electron masses binds it by roughly 0.056 eV. No positive state was found to be stable in the gap.", "Counting from the valence-band top, the study from r²SCAN+rVV10's energies, in the same gap, has (0/−1) shallow, about 0.056 eV from the valence-band top by a hydrogen-like model.", "At a charge of −1, it has 3 P at 2.50 Å and 1 Se at 2.53 Å, where In had 3 P at 2.54 Å and 1 Se at 2.61 Å.", "In HSE06 some of the charge is in a band at a charge of 0, so that state is left out.", "These further numbers aren't settled. A state at a charge of 0 isn't counted, since some of the charge is in a band. If it is counted, then by HSE06's own states, at 0 and −1, (0/−1) lies 0.02 eV above the valence-band top. The energy of so spread a hole depends on the cell. At its one k-point, the perfect crystal's highest filled level lies 0.16 eV below the valence-band top, and the hole gains up to 0.07 eV by exchange with itself.", "The remaining notes are on the crystal's structure and ground state.", "At its size, the gap in r²SCAN+rVV10 is typically 20 to 40% too narrow, by our tests, and can be under half the real one."], "on_the_method": {"known_error": "Only two deep acceptors' levels were checked, which were 0.06 and 0.13 eV deeper than measured."}}, "run_times": {"this_property": ["Our DFT code, r²SCAN single point, 2 runs (10 atoms): 10 s (49 k-points) and 15 s (196 k-points) on 4 vCPUs.", "Our DFT code, r²SCAN single point with band energies, 2 runs (10 atoms, 121 k-points): 14 s (bands at 3 k-points) and 24 s (bands at 72 k-points) on 4 vCPUs (AMD EPYC).", "Our DFT code, HSE06 single point with band energies (10 atoms, 100 k-points, bands at 1 k-point): 2.1 min on 16 vCPUs (AMD EPYC).", "Our DFT code, r²SCAN single point with band energies (10 atoms, 100 k-points, bands at 4 k-points): 13 s on 4 vCPUs (AMD EPYC).", "Our DFT code, r²SCAN DFPT Γ-point phonons, permittivity and Born charges with their ground state (10 atoms, 121 k-points, 484-point k-mesh for the density and further k-points of its own for the field's response): 2.1 min on 16 vCPUs (AMD EPYC).", "pydefect, finite-size charge corrections, 10 runs: 2 to 4 s each on 4 vCPUs (AMD EPYC), summing to 29 s.", "Its runs, timed or not, include those on the perfect crystal, and the semilocal search for the defect's structures."]}}